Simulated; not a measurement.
{"formula": "BaCu2As2", "space_group": "P4/mmm", "property": "electric field gradients and quadrupole couplings", "method": {"name": "r²SCAN", "program": "dft", "known_error": "In our tests on 74 crystals, 83 quadrupole couplings of various elements lay typically 10% from the measured ones, and within 25% four times in five, though small ones can be far off."}, "notes": ["The gradients are for atoms at rest. Vzz is the tensor's principal value of largest size. A coupling is the size of eQVzz/h, for the isotope's tabulated quadrupole moment Q (Stone, IAEA, INDC(NDS)-0833, 2021)."], "caution": "Some of these results are doubtful; see the notes after them.", "values": {"sites": {"Ba": {"Vzz_1e21_V_per_m2": -4.68, "asymmetry": 0.0, "isotope": "137Ba", "quadrupole_coupling_size_MHz": 26.7, "highest_NQR_line_MHz": 13.3}, "Cu": {"Vzz_1e21_V_per_m2": 1.12, "asymmetry": 0.12, "Vzz_axis": "at right angles to c", "isotope": "63Cu", "quadrupole_coupling_size_MHz": 5.96, "highest_NQR_line_MHz": 2.99}, "As": {"Vzz_1e21_V_per_m2": 13.1, "asymmetry": 0.0, "isotope": "75As", "quadrupole_coupling_size_MHz": 98.6, "highest_NQR_line_MHz": 49.3}}}, "structure": {"cell": {"a": 4.014, "c": 6.498}, "sites": [["Ba", "1a", 0, 0, 0], ["Cu", "2e", 0, 0.5, 0.5], ["As", "2h", 0.5, 0.5, 0.2773]], "relaxed_in": "r²SCAN", "starting_structure": "a calculated one from the Alexandria database"}, "ground_state": {"method": "r²SCAN", "program": "dft", "energy_above_hull_meV_per_atom": 74, "magnetic_order": "none"}, "notes_on_the_results": {"notes": ["At Cu, a coarser mesh of k-points changes the gradient by 6%.", "Among the atoms of Cu, Vzz lies along 2 different directions.", "By Löwdin's projections, Cu's d orbitals hold 9.71 electrons, and dxy + dx²−y² − (dxz + dyz)/2 − dz² is −0.14, with z along the axis of Vzz. These counts move charge from anions to cations, so they compare only between sites with like neighbours, and to about 0.03 electron. A positive imbalance makes Vzz more positive, but uneven p orbitals, which aren't counted, often outweigh it.", "At Ba and As, a coarser mesh of k-points may change the gradient by up to a quarter, or by 0.04 × 10²¹ V/m² where it is small.", "The remaining notes are on the crystal's structure and ground state.", "Another structure of this formula, one from the Materials Project in space group I4/mmm, lies 66 meV per atom below the crystal."]}, "run_times": {"this_property": ["r²SCAN single point with electric field gradients, 2 runs (5 atoms): 28 s (1,694 k-points) and 47 s (3,600 k-points) on 4 vCPUs (Intel Xeon).", "r²SCAN single point (5 atoms, 810 k-points): 22 s on 4 vCPUs (Intel Xeon).", "Together these used 6.5 vCPU-minutes."]}}